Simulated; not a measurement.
{"title": "The resistivity that dilute O adds to Mo3Al", "method": "Plane-wave PAW DFT in our DFT code, at 570 eV with a Fermi–Dirac smearing of 0.1 eV. In a small cell of 64 sites, r²SCAN relaxed each defect from one or more shaken starts with no symmetry, and the lowest end was searched for lower electronic and magnetic states in each functional but LAK, which is run without spin, and only where r²SCAN finds no moment. A moment that gains under 0.01 eV is dropped. That form, and up to two within 0.2 eV of it, were then relaxed with their symmetry held in a large cell of 216 sites at the crystal's own lattice, which chose between them. The resistivity is that of a lone defect in the infinite metal, to all orders in the large cell's self-consistent potential (on 3×3×3 k-points), and is averaged over its equivalent sites and orientations. One at.% is one defect for each 100 of the crystal's atoms. PBEsol, RPBE and LAK take the same structure, scaled to their own volume of the crystal. It's the cold, dilute limit, with no phonons, clusters or Kondo effect, and with no spin–orbit coupling unless that is named.", "our tests": "In our r²SCAN tests on about ten symmetric defects in six good metals, a denser mesh or a smearing of 0.04 eV changed the resistivity by at most 2%, and a cell of half the size by at most 4% (or 5% for one very weak scatterer). On 28 impurities' places, about twice as many fresh starts of the same kinds found nothing lower by more than about 0.01 eV, but other kinds of start often did. The functionals' spread is no bound on the error. Every guest between the sites also had a separate search, which began with it in a host atom's place. That found a lower form for about one in twelve, all in compounds, and their records give that form or tell of it. About half of all the guests between the sites also had a wider search in VASP, which led to a form lower than ours for about 4% of them, so some of the rest probably have one too. Where H, B, C, N, O, F, P, S, Cl or Ar stands for a host atom, it was also searched from farther off that site. That found a lower form or pair at about one site in five, as their records say. Other guests had that search only in a few roomy hosts. About 600 of the searched sites also had a wider search in VASP, which led to a still lower form or pair at about 4% of them, so some of the rest probably have one too.", "lab check": "This method passed its lab check on elemental metals. The main method differed from the measured residual resistivities of 67 solutes and vacancies, in 12 elemental metals, by 30% on average, where our limit for passing is 35%. The 6 vacancies were off by a factor of 1.6 on average (5 too high), and the 12 solutes in cobalt by a factor of 1.6 on average (11 too low). The worst was a magnetic solute, too low by a factor of 4.9 in r²SCAN, but within a quarter in three other functionals. The main method differed from 6 less certain values, among them Ru's only two, by a factor of 2.3 on average. We found no measurement for Rh, Ir or a compound.", "host": {"formula": "Mo3Al", "structure": "A15", "space group": "Pm-3n (223)", "a, b and c in r²SCAN, Å": [4.947, 4.947, 4.947]}, "defects": [{"defect": "O between the sites", "the added resistivity in the dilute limit, in µΩ·cm per at.%, as a mean over directions": {"r²SCAN": 23.8, "PBEsol": 23.0, "RPBE": 23.8, "LAK": 25.5}, "the methods' range, as % of their mean": 10, "that resistivity from the small cell, in r²SCAN": {"relaxed": 23.0}, "the relaxed defect, in r²SCAN": {"nearest atoms' distances from it, Å (and those of their sites in the perfect crystal)": ["1 Al at 1.73 (1.42)", "2 Mo at 1.97 (1.79)", "1 Mo at 1.98 (1.92)"], "largest move of a host atom, Å": 0.31, "swelling of the crystal at a fixed number of sites, Å³, from the stress": 11.2}, "search": {"starts": 5, "of which ended in this form": 2, "next lowest ends, in r²SCAN": [{"eV higher, in the large cell": 0.09, "nearest atoms": {"Al": 1, "Mo": 2}, "shortest distance, Å": 1.74}, {"eV higher, in the small cell": 0.4, "nearest atoms": {"Mo": 4}, "shortest distance, Å": 1.91}]}}, {"defect": "O bound to a vacancy on the Al site", "the added resistivity in the dilute limit, in µΩ·cm per at.%, as a mean over directions": {"r²SCAN": 30.9, "PBEsol": 30.3, "RPBE": 30.9, "LAK": 31.6}, "the methods' range, as % of their mean": 4, "that resistivity from the small cell, in r²SCAN": {"relaxed": 30.8, "with the host's atoms left on their sites": 25.7}, "the relaxed defect, in r²SCAN": {"nearest atoms' distances from it, Å (and those of their sites in the perfect crystal)": ["2 Mo at 1.99 (1.84)", "2 Mo at 2.23 (2.48)"], "largest move of a host atom, Å": 0.25, "distance from the site's middle, Å": 1.11, "swelling of the crystal at a fixed number of sites, Å³, from the stress": -0.6}, "search": {"starts": 6, "of which ended in this form": 2, "next lowest ends, in r²SCAN": [{"eV higher, in the large cell": 0.13, "nearest atoms": {"Mo": 4}, "shortest distance, Å": 2.01}, {"eV higher, in the small cell": 2.63, "nearest atoms": {"Mo": 5}, "shortest distance, Å": 1.93}]}}, {"defect": "O bound to a vacancy on the Mo site", "the added resistivity in the dilute limit, in µΩ·cm per at.%, as a mean over directions": {"r²SCAN": 47.8, "PBEsol": 48.1, "RPBE": 47.7, "LAK": 46.0}, "the methods' range, as % of their mean": 4, "that resistivity from the small cell, in r²SCAN": {"relaxed": 47.9, "with the host's atoms left on their sites": 46.9}, "the relaxed defect, in r²SCAN": {"nearest atoms' distances from it, Å (and those of their sites in the perfect crystal)": ["1 Al at 1.82 (1.71)", "1 Mo at 2.07 (2.03)", "1 Mo at 2.16 (2.28)"], "largest move of a host atom, Å": 0.15, "distance from the site's middle, Å": 1.29, "swelling of the crystal at a fixed number of sites, Å³, from the stress": -1.0}, "search": {"starts": 6, "of which ended in this form": 2, "next lowest ends, in r²SCAN": [{"eV higher, in the large cell": 0.02, "nearest atoms": {"Mo": 3, "Al": 1}, "shortest distance, Å": 2.07}, {"eV higher, in the small cell": 1.36, "nearest atoms": {"Al": 1, "Mo": 3}, "shortest distance, Å": 1.88}]}, "doubts": ["Some of these results are doubtful; see the notes after them."], "notes_on_the_results": {"doubts": ["Another form lies within 0.04 eV, and may be the real one."]}}], "where it sits": {"about": "Each place's energy over the lowest one's, in eV, with any host atom that it replaces returned to the crystal. Vibrations are left out, and this doesn't say how much dissolves. The energies depend on the host's chemical potentials, and are given at the two outer bounds, where one of its own point defects costs nothing. A compound that forms a second phase first can stop an eV or more short of either. A functional is left out if those defects lack it, or if in it they would form by themselves. A place that is lowest at both bounds is lowest at any composition, and otherwise these don't settle it.", "at the bound that is rich in Mo": {"between the sites": {"r²SCAN": 0.0, "PBEsol": 0.0, "RPBE": 0.0}, "bound to a vacancy on the Al site": {"r²SCAN": 0.36, "PBEsol": 0.37, "RPBE": 0.37}, "bound to a vacancy on the Mo site": {"r²SCAN": 1.5, "PBEsol": 1.44, "RPBE": 1.28}}, "at the bound that is rich in Al": {"between the sites": {"r²SCAN": 0.0, "PBEsol": 0.0, "RPBE": 0.0}, "bound to a vacancy on the Al site": {"r²SCAN": 2.43, "PBEsol": 2.41, "RPBE": 2.25}, "bound to a vacancy on the Mo site": {"r²SCAN": 0.81, "PBEsol": 0.76, "RPBE": 0.65}}, "halfway between those": {"between the sites": {"r²SCAN": 0.0, "PBEsol": 0.0, "RPBE": 0.0}, "bound to a vacancy on the Al site": {"r²SCAN": 1.4, "PBEsol": 1.39, "RPBE": 1.31}, "bound to a vacancy on the Mo site": {"r²SCAN": 1.16, "PBEsol": 1.1, "RPBE": 0.97}}}, "series": ["The resistivity of O between the sites in conductors for wiring", "The resistivity of foreign atoms between the sites of Mo3Al", "The resistivity of O in place of an atom in conductors for wiring", "The resistivity of foreign atoms on the Al site of Mo3Al", "The resistivity of foreign atoms on the Mo site of Mo3Al"], "structures, in r²SCAN": {"crystal": {"primitive vectors, Å": [[4.9469, 0.0, 0.0], [0.0, 4.9469, 0.0], [0.0, 0.0, 4.9469]], "atoms, Å": ["Al 0 0 0", "Al 2.4735 2.4735 2.4735", "Mo 1.2367 0 2.4735", "Mo 3.7102 0 2.4735", "Mo 0 2.4735 1.2367", "Mo 0 2.4735 3.7102", "Mo 2.4735 3.7102 0", "Mo 2.4735 1.2367 0"], "supercell, in primitive vectors": [[3, 0, 0], [0, 3, 0], [0, 0, 3]]}, "O between the sites": {"place in the crystal, Å": [0.0, 0.557, 1.306], "nearest atoms, from there": ["O 0 0 0", "Al 0 -0.692 -1.58", "Mo 1.363 -0.556 1.311", "Mo -1.363 -0.556 1.311", "Mo 0 1.979 -0.104", "Mo 2.541 0.69 -1.334", "Mo -2.541 0.69 -1.334", "Mo 0 -3.099 -0.057", "Mo 0 1.943 2.447", "Mo 0 1.95 -2.56", "Mo 2.502 -1.794 -1.318", "Mo -2.502 -1.794 -1.318", "Al 2.495 1.94 1.172", "Al -2.495 1.94 1.172", "Al 0 -0.556 3.666", "Mo 0 -3.033 2.407", "Mo 3.762 -0.561 1.182", "Mo -3.762 -0.561 1.182", "Mo 0 -3.08 -2.553", "Mo 1.251 -0.548 -3.842", "Mo -1.251 -0.548 -3.842", "Al 2.482 -3.032 1.17", "Al -2.482 -3.032 1.17", "Mo 2.475 3.162 -1.313", "Mo -2.475 3.162 -1.313", "Mo 2.486 0.677 3.651", "Mo -2.486 0.677 3.651"]}, "O bound to a vacancy on the Al site": {"place in the crystal, Å": [0.0, 0.0, 0.0], "nearest atoms, from there": ["O 0 -1.107 0", "Mo 2.234 -1.162 0", "Mo -2.234 -1.162 0", "Mo 0 2.43 1.226", "Mo 0 2.43 -1.226", "Mo 2.438 1.251 0", "Mo -2.438 1.251 0", "Mo 1.225 0.024 2.503", "Mo 1.225 0.024 -2.503", "Mo -1.225 0.024 2.503", "Mo -1.225 0.024 -2.503", "Mo 0 -2.571 1.352", "Mo 0 -2.571 -1.352", "Al 2.472 -2.47 2.474", "Al 2.472 -2.47 -2.474", "Al -2.472 -2.47 2.474", "Al -2.472 -2.47 -2.474", "Al 2.47 2.481 2.474", "Al 2.47 2.481 -2.474", "Al -2.47 2.481 2.474", "Al -2.47 2.481 -2.474", "Mo 2.463 -3.699 0", "Mo -2.463 -3.699 0", "Mo 3.693 0.006 2.481", "Mo 3.693 0.006 -2.481", "Mo -3.693 0.006 2.481", "Mo -3.693 0.006 -2.481"]}, "O bound to a vacancy on the Mo site": {"place in the crystal, Å": [1.237, 0.0, 2.473], "nearest atoms, from there": ["O 0.523 1.027 0.582", "Mo 2.327 -0.015 0.026", "Mo -2.404 -0.007 0.01", "Al -1.188 0.005 -2.414", "Al 1.168 -2.438 0.007", "Al -1.243 -0.055 2.481", "Al 1.271 2.556 -0.075", "Mo -1.212 2.428 1.214", "Mo 1.256 -1.222 -2.509", "Mo 1.246 1.247 2.506", "Mo -1.276 -2.503 -1.231", "Mo -1.274 -2.502 1.242", "Mo 1.26 -1.284 2.531", "Mo -1.292 2.525 -1.286", "Mo 1.278 1.237 -2.588", "Al -3.696 2.453 0.009", "Al 3.695 0.006 2.461", "Al 3.705 0.003 -2.449", "Al -3.721 -2.467 0.003", "Mo 3.676 -2.461 -1.23", "Mo 3.676 -2.462 1.236", "Mo -1.235 2.454 3.699", "Mo 1.228 -3.704 -2.462", "Mo -1.237 -2.459 -3.703", "Mo -3.694 1.232 -2.48", "Mo -3.693 -1.235 -2.479", "Mo -3.697 1.225 2.481"]}}, "run_times": ["r²SCAN relaxation of the perfect crystal in our DFT code (8 atoms): 12 s on 8 vCPUs (AMD EPYC).", "r²SCAN relaxations from several starts, without symmetry, in our DFT code, 3 runs (64 to 65 atoms): 939 to 3,804 s each on 16 vCPUs (AMD EPYC 9R45, Intel Xeon, Intel Xeon 6975P-C).", "r²SCAN relaxation in our DFT code, in which at least one calculation stopped for want of memory, 5 runs: 206 to 674 s each on 16 vCPUs (AMD EPYC, Intel Xeon).", "r²SCAN relaxation in our DFT code, 5 runs (216 to 217 atoms): 27 to 51 s each on one H100.", "r²SCAN search for lower electronic states in our DFT code, 3 runs (64 to 65 atoms): 318 to 899 s each on 16 vCPUs (AMD EPYC, Intel Xeon Platinum 8488C).", "PBEsol stresses of the perfect crystal, for its volume, in our DFT code (8 atoms): 11 s on 8 vCPUs (AMD EPYC).", "PBEsol search for lower electronic states in our DFT code, 3 runs (64 to 65 atoms): 460 to 659 s each on 16 vCPUs (Intel Xeon, Intel Xeon Platinum 8488C).", "RPBE stresses of the perfect crystal, for its volume, in our DFT code (8 atoms): 11 s on 8 vCPUs (AMD EPYC).", "RPBE search for lower electronic states in our DFT code, 3 runs (64 to 65 atoms): 301 to 427 s each on 16 vCPUs (AMD EPYC, Intel Xeon, Intel Xeon 6975P-C).", "r²SCAN residual resistivity in our DFT code, in which at least one calculation stopped for want of memory, 2 runs: 188 to 436 s each on 16 vCPUs (AMD EPYC).", "r²SCAN residual resistivity in our DFT code, 2 runs (216 to 217 atoms): 34 to 39 s each on one H100.", "PBEsol residual resistivity in our DFT code, 2 runs (216 to 217 atoms): 458 to 467 s each on 16 vCPUs (AMD EPYC).", "RPBE residual resistivity in our DFT code, 2 runs (216 to 217 atoms): 952 to 1,354 s each on 16 vCPUs (Intel Xeon, Intel Xeon 6975P-C).", "LAK stresses of the perfect crystal, for its volume, in our DFT code (8 atoms): 19 s on 8 vCPUs (AMD EPYC).", "LAK residual resistivity in our DFT code, in which at least one calculation stopped for want of memory, 2 runs: 274 to 690 s each on 16 vCPUs (AMD EPYC 9755, Intel Xeon Platinum 8488C).", "LAK residual resistivity in our DFT code, 2 runs (216 to 217 atoms): 40 to 42 s each on one H100.", "r²SCAN residual resistivity in our DFT code, 6 runs (64 to 216 atoms): 111 to 905 s each on 16 vCPUs (AMD EPYC, Intel Xeon, Intel Xeon 6975P-C).", "r²SCAN single point on the perfect supercell in our DFT code, 2 runs (64 to 216 atoms): 9 to 62 s each on 16 vCPUs (AMD EPYC).", "PBEsol single point on the perfect supercell in our DFT code (216 atoms): 30 s on 16 vCPUs (AMD EPYC).", "RPBE single point on the perfect supercell in our DFT code (216 atoms): 44 s on 16 vCPUs (AMD EPYC).", "r²SCAN stresses of the perfect crystal, for its volume, in our DFT code (8 atoms): 13 s on 8 vCPUs (AMD EPYC).", "r²SCAN relaxation in our DFT code (216 atoms): 467 s on 16 vCPUs (AMD EPYC).", "LAK residual resistivity in our DFT code (216 atoms): 791 s on 16 vCPUs (Intel Xeon).", "PBEsol residual resistivity in our DFT code, in which at least one calculation stopped for want of memory: 288 s on 16 vCPUs (Intel Xeon 6975P-C).", "PBEsol residual resistivity in our DFT code (216 atoms): 31 s on one H100.", "RPBE residual resistivity in our DFT code, in which at least one calculation stopped for want of memory: 186 s on 16 vCPUs (Intel Xeon 6975P-C).", "RPBE residual resistivity in our DFT code (216 atoms): 38 s on one H100."]}